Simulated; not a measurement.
{"formula": "Ba3GeS5", "space_group": "Pnma", "property": "the gap in a hybrid whose exact exchange follows the crystal's screening at every distance", "method": {"name": "a range-separated dielectric-dependent hybrid, starting from the crystal as relaxed in r²SCAN+rVV10", "program": "dft", "run_in": "DD-RSH-CAM with spin–orbit coupling", "in_general": "DD-RSH-CAM (Chen et al., 2018, Phys. Rev. Materials 2, 073803) has full exact exchange at short range, and at long range a share 1/ε∞, by r²SCAN. Elements beyond Ni bring spin–orbit coupling, except beside some lanthanides. Zero-point motion is omitted. On 37 semiconductors without O or Cu, at measured cells, its mean error was 0.16 eV, and plain HSE06's 0.22. Many oxides' gaps are 0.5 to 1 eV too wide. The DFT code gives the permittivity, the screening and the levels. Our own scripts fit the range, and find the band edges, taking levels between the k-mesh's points from a like hybrid of shorter range."}, "structure": {"cell": {"a": 12.001, "b": 9.564, "c": 8.599}, "sites": [["Ba", "4c", 0.0203, 0.25, 0.1128], ["Ba", "8d", 0.182, 0.0179, 0.5761], ["Ge", "4c", 0.4008, 0.25, 0.8054], ["S", "4c", 0.2188, 0.25, 0.8493], ["S", "4c", 0.2657, 0.25, 0.3182], ["S", "4c", 0.4988, 0.25, 0.0201], ["S", "8d", 0.0557, 0.5593, 0.1801]], "relaxed_in": "r²SCAN+rVV10", "starting_structure": "a measured one from the Crystallography Open Database"}, "values": {"band_gap_by_DD-RSH-CAM_in_eV": 3.87, "excess_of_the_least_direct_gap_over_the_band_gap_by_DD-RSH-CAM_in_eV": 0.11, "electronic_permittivity_by_r²SCAN": 4.97, "inverse_range_of_the_screening_in_Å⁻¹": 1.25}, "notes_on_the_results": {"notes": ["The DFT code calculated the crystal as relaxed in r²SCAN+rVV10, with no atom moved, and made its orbitals self-consistent in the dielectric-dependent hybrid DD-RSH-CAM. Here its share of exact exchange falls from 100% at short range to 20.1% at long range, and the rest is PBE's. The share is half way down when two electrons are 0.38 Å apart.", "The share at long range is the inverse of the electronic permittivity, which by perturbation theory in r²SCAN is 4.97, the mean of the principal values 4.87, 4.98 and 5.05.", "The inverse range, μ = 1.25 Å⁻¹, is fitted to the screening, as calculated at 2242 wavevectors in the random-phase approximation on r²SCAN's bands.", "Band gap in DD-RSH-CAM, with spin–orbit coupling: 3.87 eV, indirect, from Γ to a point near k = (0, 0, 0.42). The least direct gap is 3.98 eV, at a point near k = (0, 0, 0.32). Without the coupling the band gap is 3.89 eV. The change that the coupling makes was found on a coarser k-mesh. Here k is in the reciprocal axes of the conventional cell."]}, "run_times": {"this_calculation": ["r²SCAN DFPT permittivity and Born charges with their ground state (36 atoms, 24 k-points, further k-points of its own for the field's response): 4 s on one H100 GPU.", "RPA@r²SCAN dielectric matrix at one q-point with its ground state (36 atoms, 1 k-point, 4,117 empty bands, 100 eV screening cutoff): 8.9 min on 16 vCPUs (Intel Xeon).", "DD-RSH-CAM single point, 2 runs (36 atoms): 72 s (4 k-points) and 2.5 min (8 k-points) on 32 vCPUs (AMD EPYC).", "DD-RSH-CAM's screened stand-in single point with band energies, 2 runs (36 atoms, bands at 6 k-points): 4.4 min (8 k-points) and 6.1 min (4 k-points) on 32 vCPUs.", "r²SCAN+SOC single point with band energies (36 atoms, 8 k-points, with a search for the band edges over many further k-points): 56 s on 16 vCPUs (AMD EPYC).", "DD-RSH-CAM+SOC single point (36 atoms, 4 k-points): 35 min on 32 vCPUs (Intel Xeon).", "DD-RSH-CAM's screened stand-in+SOC single point with band energies (36 atoms, 4 k-points, bands at 2 k-points): 3.0 h on 16 vCPUs (Intel Xeon).", "Together these used 78 vCPU-hours and 4 s of an H100."]}}